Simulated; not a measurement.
{"formula": "MnGeOTe", "space_group": "P2_1/m", "property": "magnetocrystalline anisotropy and orbital moments", "method": {"name": "r²SCAN with spin–orbit coupling, in the projected form, by second variation", "program": "dft", "known_error": "On insulators with first-row d³ or high-spin d⁵ ions in our tests, it missed the measured anisotropy by up to 0.35 meV per magnetic atom. On eight of those in the DFT code, second variation missed by up to 0.13 meV, which was half of that crystal's measured value, and gave the wrong sign for one with a tiny anisotropy. r²SCAN has no unique form for spins that can tilt. On 60 random magnets with small cells, in the DFT code but with older PAW data and coarser k-meshes, the spin–orbit part in its multicollinear form, which we trust less, differed from the projected form's by a median of 21%, and had the other sign for 6. In the projected form, second variation came within 10% of self-consistent runs for 56 of the 58 of those that had both."}, "notes": ["In the calculated order, spins are opposed in all of the Mn–Mn pairs at 3.53 Å and in none at 3.83 Å. The real crystal's pattern can be another.", "An element's sites are numbered as they come in the structure.", "The remaining notes are on the crystal's structure and ground state.", "r²SCAN can choose the wrong magnetic order, or give one to a crystal that really has none."], "caution": "Some of these results are doubtful; see the notes after them.", "values": {"anisotropy_constant_MJ_per_m3": 0.14, "anisotropy_energy_meV_per_magnetic_atom": 0.069, "easy_axis": "b", "hard_axis": "[1 0 0.11]", "direction_is_clear_of_the_known_error": false, "orbital_moments_μB": {"spins along b": {"Mn": 0.031}, "spins along [−0.61 0 1]": {"Mn": 0.029}}}, "structure": {"cell": {"a": 4.084, "b": 3.831, "c": 9.794, "beta": 90.52}, "sites": [["Mn", "2e", 0.2202, 0.25, 0.1213], ["Ge", "2e", 0.1775, 0.25, 0.4048], ["O", "2e", 0.7887, 0.25, 0.5057], ["Te", "2e", 0.2698, 0.25, 0.8368]], "relaxed_in": "r²SCAN", "starting_structure": "a calculated one from the Open Quantum Materials Database"}, "ground_state": {"method": "r²SCAN", "program": "dft", "energy_above_hull_meV_per_atom": 256, "magnetic_order": "antiferromagnetic"}, "notes_on_the_results": {"notes": ["Spin–orbit coupling is added to the collinear state by second variation. In r²SCAN the spin moments within atomic spheres are Mn ±4.25 μB. Without spin–orbit coupling, and on a rough k-mesh, the gap is about 0.9 eV.", "The easiest direction comes out as b. Spins along [−0.61 0 1] cost 0.069 meV per magnetic atom more, and along [1 0 0.11], the hardest, 0.147. The barrier between the first two is K = 0.143 MJ/m³, to within about 0.014 from the k-points and their smearing. In our tests on insulators semilocal functionals have missed by as much as this K, so which direction is easiest is in some doubt.", "In meV per magnetic atom, the energy along [−0.61 0 1] less that along b is made of +0.043 from spin–orbit coupling in second variation and +0.025 from the dipolar fields between the atoms (without a sample's shape). Half the change in each element's spin–orbit energy is Mn +0.032, Ge −0.010, O +0.001, Te +0.017. That splits what two elements cause together equally between them, and would add up to the first part if second order were exact.", "Orbital moments are means over a site's atoms, projected on orthogonalised (Löwdin) atomic orbitals, in second variation, and positive where parallel to the atom's spin.", "The dipolar part is summed over the spin density of the run without spin–orbit coupling. It leaves out each atom's field on itself, taking an atom to be all the points that lie nearest to it. With touching spheres as the atoms, it would be +0.026 meV per magnetic atom, in place of +0.025.", "In its projected form, r²SCAN sees the spin density only along the direction that is being tested, so a tilt of the spins away from that direction has no exchange field.", "The finest k-mesh has 576 points, with a smearing of 0.05 eV. The directions are compared by their free energies at that smearing. The PAW data and the cutoff, of 594 eV, are the defaults of the DFT code.", "The anisotropy is for 0 K, and includes the dipolar energy. We haven't tested the orbital moments against measurements. The anisotropy belongs to the distorted crystal, and can be quite different in space group P4/nmm, with which the relaxation began.", "The remaining notes are on the crystal's structure and ground state.", "The crystal's relaxation began in space group P4/nmm with 8 atoms in the primitive cell, and didn't keep that symmetry.", "Another structure of this formula, one from OQMD in space group Pbca, lies 110 meV per atom below the crystal.", "Without a U, the gap in r²SCAN of a compound with moments on an open d shell can be several times too narrow."]}, "run_times": {"this_property": ["r²SCAN single point (16 atoms, 72 k-points, spin-polarised): 32 s on 4 vCPUs (Intel Xeon).", "NumPy and SciPy, dipolar sum over the spin density: 10 s on 4 vCPUs (Intel Xeon).", "r²SCAN single point with force-theorem magnetic anisotropy, continued from the converged state (16 atoms, 72 k-points, 576-point k-mesh for the non-self-consistent bands, spin-polarised): 6.8 min on 4 vCPUs (Intel Xeon).", "Together these used 30 vCPU-minutes."]}}